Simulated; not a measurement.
{"formula": "MoIr3Al2", "space_group": "P4/mmm", "property": "electric field gradients and quadrupole couplings", "method": {"name": "r²SCAN", "program": "dft", "known_error": "These runs use's own PAW data, which differ from the ground state's."}, "notes": ["The gradients are for atoms at rest. Vzz is the tensor's principal value of largest size. A coupling is the size of eQVzz/h, for the isotope's tabulated quadrupole moment Q (Stone, IAEA, INDC(NDS)-0833, 2021). A site's number counts its element's sites in the structure's order.", "Spin–orbit coupling is left out, which can move the gradients at and beside Ir. In our tests it moved some heavy elements' by next to nothing, and Bi's in Bi₂Se₃ by over half."], "caution": "Some of these results are doubtful; see the notes after them.", "values": {"sites": {"Mo": {"Vzz_1e21_V_per_m2": 2.94, "asymmetry": 0.0, "isotope": "95Mo", "quadrupole_coupling_size_MHz": 1.56, "highest_NQR_line_MHz": 0.469}, "Ir1": {"Vzz_1e21_V_per_m2": 18.2, "asymmetry": 0.0, "Vzz_axis": "along c", "isotope": "191Ir", "quadrupole_coupling_size_MHz": 359, "highest_NQR_line_MHz": 179}, "Ir2": {"Vzz_1e21_V_per_m2": 7.04, "asymmetry": 0.0, "Vzz_axis": "along c", "isotope": "191Ir", "quadrupole_coupling_size_MHz": 139, "highest_NQR_line_MHz": 69.4}, "Al": {"Vzz_1e21_V_per_m2": -0.17, "asymmetry": 0.0, "isotope": "27Al", "quadrupole_coupling_size_MHz": 0.604, "highest_NQR_line_MHz": 0.181}}}, "structure": {"cell": {"a": 2.882, "c": 10.006}, "sites": [["Mo", "1a", 0, 0, 0], ["Ir", "1d", 0.5, 0.5, 0.5], ["Ir", "2h", 0.5, 0.5, 0.1868], ["Al", "2g", 0, 0, 0.3437]], "relaxed_in": "r²SCAN", "starting_structure": "a calculated one from the Alexandria database"}, "ground_state": {"method": "r²SCAN", "program": "dft", "energy_above_hull_meV_per_atom": 21, "magnetic_order": "none"}, "notes_on_the_results": {"notes": ["By Löwdin's projections in the DFT code, Ir1's d orbitals hold 8.21 electrons, and dxy + dx²−y² − (dxz + dyz)/2 − dz² is 0.00, with z along the axis of Vzz; Ir2's d orbitals hold 8.02 electrons, and dxy + dx²−y² − (dxz + dyz)/2 − dz² is −0.03, with z along the axis of Vzz. These counts move charge from anions to cations, so they compare only between sites with like neighbours, and to about 0.03 electron. A positive imbalance makes Vzz more positive, but uneven p orbitals, which aren't counted, often outweigh it.", "The gradient at Ir1 and Ir2 is less sure than the known error says.", "At Mo and Al, a coarser mesh of k-points may change the gradient by up to a quarter, or by 0.04 × 10²¹ V/m² where it is small."]}, "run_times": {"this_property": ["r²SCAN single point with electric field gradients (6 atoms, 4,704 k-points): 30 s on 4 vCPUs (Intel Xeon).", "r²SCAN single point with electric field gradients on a coarser k-mesh as a check (6 atoms, 2,312 k-points): 13 s on 4 vCPUs (Intel Xeon).", "r²SCAN single point (6 atoms, 1,014 k-points): 10 s on 4 vCPUs (AMD EPYC).", "Together these used 3.5 vCPU-minutes."]}}